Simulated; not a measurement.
{"formula": "InAlP2", "space_group": "I-42d", "property": "dielectric response", "method": {"name": "r²SCAN perturbation theory, at 0 K", "program": "dft", "known_error": "In our tests against measurements, in r²SCAN, electronic permittivities of main-group and closed-shell compounds were typically 4% too high (65 crystals), and static ones under 20 were 4% off (85, mostly measured at room temperature)."}, "notes": ["The indices and the reflectance, at normal incidence, hold well below the gap and above the vibrations, and the polarisability is by Clausius and Mossotti's relation. A single permittivity is a mean over directions, and the single index and the reflectance follow from the mean electronic permittivity. The principal indices are listed lowest first, and the birefringence is their spread.", "Tensors have x along a and y in the plane of a and b, and a Born tensor is that of the atom at its site's listed position, with a row for each direction of the field.", "The listed frequencies are harmonic, at Γ and transverse, with each degenerate set given once. Stability away from Γ wasn't calculated.", "The static permittivity is for a cell that keeps its shape, so it leaves out any part from a piezoelectric strain.", "The remaining notes are on the crystal's structure and ground state.", "The gap in r²SCAN is typically 20 to 30% too narrow, by our tests."], "structure": {"cell": {"a": 5.691, "c": 11.327}, "sites": [["In", "4a", 0, 0, 0], ["Al", "4b", 0, 0, 0.5], ["P", "8d", 0.2773, 0.25, 0.125]], "relaxed_in": "r²SCAN", "starting_structure": "a calculated one from the Alexandria database"}, "values": {"static_permittivity": 11.0, "electronic_permittivity": 8.36, "ionic_permittivity": 2.64, "refractive_index": 2.89, "principal_refractive_indices": [2.867, 2.904, 2.904], "birefringence": 0.037, "reflectance_below_the_gap": 0.236, "electronic_polarisability_Å3_per_formula_unit": 15.6, "static_permittivity_tensor": [[11.1, 0, 0], [0, 11.1, 0], [0, 0, 10.9]], "electronic_permittivity_tensor": [[8.43, 0, 0], [0, 8.43, 0], [0, 0, 8.22]], "born_charges_e": [{"site": "In", "mean": 2.51, "tensor": [[2.53, -0.19, 0], [0.19, 2.53, 0], [0, 0, 2.47]]}, {"site": "Al", "mean": 2.28, "tensor": [[2.27, 0.25, 0], [-0.25, 2.27, 0], [0, 0, 2.3]]}, {"site": "P", "mean": -2.4, "tensor": [[-2.41, 0, 0], [0, -2.39, 0.2], [0, 0.2, -2.39]]}], "infrared_active_frequencies_cm-1": [86, 125, 164, 248, 312, 324, 389, 422, 439], "permittivity_that_each_adds": [0.01, 0.15, 0.22, 0.19, 0.26, 0.39, 0.39, 0.68, 0.35], "other_optical_frequencies_cm-1": [106, 296, 308, 312, 351, 414], "highest_polar_longitudinal_frequency_cm-1": 471}, "measured": ["Measured on AlInP2 (alloy, F-43m): refractive index 2.9251 (film, at 1735.21 nm, spectroscopic ellipsometry at 1.735 µm)."], "ground_state": {"method": "r²SCAN", "program": "dft", "energy_above_hull_meV_per_atom": 0, "magnetic_order": "none"}, "notes_on_the_results": {"notes": ["Of the 2.64 that the ions add to the mean permittivity, 0.68 comes from the vibration at 422 cm⁻¹ (kinetic energy 51% Al and 49% P), 0.39 from that at 324 cm⁻¹ (85% P and 11% In) and 0.39 from that at 389 cm⁻¹ (55% Al and 44% P). The lowest vibration that adds 0.1 or more is at 125 cm⁻¹ (36% Al, 32% In and 31% P), and adds 0.15. The polar vibrations' mean frequency, weighted by what each adds and taken over inverse squares, is 273 cm⁻¹.", "The lowest optical vibration's kinetic energy is 81% In and 15% P, and the highest one's 53% P and 47% Al."]}, "run_times": {"this_property": ["r²SCAN DFPT Γ-point phonons, permittivity and Born charges with their ground state (8 atoms, 75 k-points, 144-point k-mesh for the field's response in a reduced basis): 65 s on 16 vCPUs (AMD EPYC)."]}}